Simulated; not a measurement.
{"formula": "In2NpBr6", "space_group": "P2_1/c", "property": "Mössbauer parameters", "of": {"nucleus": "237Np"}, "method": {"name": "r²SCAN", "program": "dft", "known_error": "In our tests its isomer shifts missed 6 measured ones by 6 mm/s on average, of a range of 92."}, "notes": ["The parameters are for atoms at rest. They are calculated with harder PAW data than usual. Velocities are for the γ ray of 59.54 keV. They are calculated without the U, on the structure and in the magnetic order that r²SCAN+U gave. The coupling is eQVzz, for the ground level's tabulated quadrupole moment Q of +3886 mb (Stone, IAEA, INDC(NDS)-0833, 2021).", "The isomer shift is against NpAl₂, from the density at the nucleus by a straight line that is fitted to the measured shifts of 6 sites. So few sites, of which only one is in a metal, make the known error itself unsure. The one of Np(VI) was missed by 16 mm/s when it was left out of the fit. We haven't compared this nucleus's calculated couplings with measured ones.", "Spin–orbit coupling is left out, which can move the gradients at and beside In and Np. In our tests it moved some heavy elements' by next to nothing, and Bi's in Bi₂Se₃ by over half.", "The gradients are those of the magnetic state, whose order, uneven filling of the orbitals or slight distortion can give a site a gradient or an asymmetry that the structure's symmetry forbids.", "The remaining notes are on the crystal's structure and ground state.", "The ground state's moments on neptunium are the spins alone, without the orbital moments that spin–orbit coupling brings. The real moments on neptunium, and their order, may be quite different, or they may vanish.", "r²SCAN+U can choose the wrong magnetic order, or give one to a crystal that really has none."], "caution": "The crystal's structure or ground state is in some doubt; see the notes after the results.", "values": {"sites": {"Np": {"isomer_shift_mm_per_s": -2, "quadrupole_coupling_mm_per_s": null}}}, "structure": {"cell": {"a": 7.472, "b": 8.462, "c": 12.601, "beta": 123.89}, "sites": [["In", "4e", 0.2851, 0.0988, 0.7618], ["Np", "2a", 0, 0, 0], ["Br", "4e", 0.1479, 0.0299, 0.2556], ["Br", "4e", 0.2278, 0.7209, 0.0546], ["Br", "4e", 0.3547, 0.1692, 0.0428]], "relaxed_in": "r²SCAN+U (U = 1 eV on Np)", "starting_structure": "a calculated one from the Open Quantum Materials Database"}, "ground_state": {"method": "r²SCAN+U", "program": "dft", "energy_above_hull_meV_per_atom": 97, "magnetic_order": "ferromagnetic", "kind_of_order_is_decided_in_this_method": false}, "notes_on_the_results": {"notes": ["At Np the calculation gives a quadrupole coupling eQVzz of +6.88 mm/s, from Vzz = +3.52 at 85° to its shortest bond (to Br) and η = 0.38, with Vzz in 10²¹ V/m².", "No quadrupole coupling is given as a value, since the f shell may be partly filled, and this calculation can't be relied on for which of its orbitals are filled.", "No hyperfine field is given, since at Np it usually comes mostly from the 5f electrons' orbital moment, which needs spin–orbit coupling.", "The remaining notes are on the crystal's structure and ground state.", "The magnetic order is undecided, since the lowest states are too close to rank with confidence. The spins lie 7.5 Å or more apart and hardly couple, so they would be paramagnetic at all but the lowest temperatures.", "The gap depends on the order: in r²SCAN+U and on the same k-points, another state, with opposed spins and no net moment, has a gap that is 0.07 eV wider.", "The electrons with a U may settle in several states, and this is the lowest that a search found in this cell."]}, "run_times": {"this_property": ["r²SCAN single point (18 atoms, 18 k-points, spin-polarised): 4.9 min on 4 vCPUs (Intel Xeon).", "r²SCAN single point (18 atoms, 60 k-points, spin-polarised): 63 s on 16 vCPUs (Intel Xeon).", "r²SCAN single point with electric field gradients (18 atoms, 60 k-points, spin-polarised, 800 eV cutoff): 98 s on 16 vCPUs (AMD EPYC).", "Together these used 63 vCPU-minutes."]}}